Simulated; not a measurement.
{"formula": "Ba7CuFe6F34", "space_group": "C2/m", "property": "Bader charges", "method": {"name": "r²SCAN+U (U = 3 eV on Cu and 2.5 eV on Fe), with Bader's analysis of the density", "program": "our DFT code", "known_error": "In our tests on over 100 crystals, our DFT code's and VASP's mean charges of an element differed by 0.01 e in the median, and by about 0.3 e at most, in perchlorates, where our DFT code's match a calculation with all the electrons."}, "notes": ["A Bader charge is not an oxidation state: in a salt it's usually smaller, and in an alloy it also counts how the atoms share the space.", "Our own script averages the atoms' charges, and gives any maximum of the density on a bond between two like atoms of a non-metal or metalloid to those atoms.", "The remaining notes are on the crystal's structure and ground state.", "In our tests on five chlorides and bromides, the gap in r²SCAN with a U was up to 1.5 eV too narrow. We have tested no fluoride, whose gap may be several eV too narrow.", "r²SCAN+U can choose the wrong magnetic order, or give one to a crystal that really has none.", "Where Cu is beyond divalent, the gap and the moments can be false: r²SCAN with a U gave both to LaCuO₃, whose films are paramagnetic metals (Wang et al., arXiv:2504.07369, 2025)."], "caution": "The crystal's structure or ground state is in some doubt; see the notes after the results.", "structure": {"cell": {"a": 17.011, "b": 11.371, "c": 7.683, "beta": 101.61}, "sites": [["Ba", "2a", 0, 0, 0], ["Ba", "4i", 0.2641, 0, 0.1308], ["Ba", "8j", 0.1406, 0.2994, 0.3001], ["Cu", "2d", 0, 0.5, 0.5], ["Fe", "4i", 0.1743, 0, 0.5414], ["Fe", "8j", 0.1097, 0.2438, 0.8004], ["F", "4i", 0.1131, 0, 0.303], ["F", "4i", 0.2542, 0, 0.7611], ["F", "4i", 0.441, 0, 0.6788], ["F", "8j", -0.0002, 0.2052, 0.2016], ["F", "8j", 0.0848, 0.3633, 0.6132], ["F", "8j", 0.1087, 0.1238, 0.6118], ["F", "8j", 0.1196, 0.3689, 0.9702], ["F", "8j", 0.1339, 0.1306, 0.9959], ["F", "8j", 0.2219, 0.2603, 0.8046], ["F", "8j", 0.2392, 0.1183, 0.4546]], "relaxed_in": "r²SCAN+U (U = 3 eV on Cu and 2.5 eV on Fe)", "starting_structure": "a measured one from the Crystallography Open Database"}, "values": {"mean_charges_e": {"Ba": 1.76, "Cu": 1.45, "Fe": 2.14, "F": -0.78}, "mean_basin_volumes_Å3": {"Ba": 23.5, "Cu": 9.5, "Fe": 7.2, "F": 14.7}}, "ground_state": {"method": "r²SCAN+U", "program": "our DFT code", "energy_above_hull_meV_per_atom": 0, "magnetic_order": "ferrimagnetic", "kind_of_order_is_decided_in_this_method": false}, "notes_on_the_results": {"notes": ["The remaining notes are on the crystal's structure and ground state.", "The magnetic order is undecided, since the lowest states are too close to rank with confidence."]}, "run_times": {"this_property": ["Our DFT code, r²SCAN+U single point with Bader charges (48 atoms, 60 k-points, spin-polarised): 2.6 min on 16 vCPUs (AMD EPYC)."]}}